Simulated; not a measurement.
{"formula": "C7H6ClFO3S", "space_group": "P2_1/c", "property": "electric field gradients and quadrupole couplings", "method": {"name": "r²SCAN+rVV10", "program": "dft", "known_error": "In our tests on 74 crystals, 83 quadrupole couplings of various elements lay typically 10% from the measured ones, and within 25% four times in five, though small ones can be far off."}, "notes": ["The gradients are for atoms at rest. Vzz is the tensor's principal value of largest size. A coupling is the size of eQVzz/h, for the isotope's tabulated quadrupole moment Q (Stone, IAEA, INDC(NDS)-0833, 2021). A site's number counts its element's sites in the structure's order.", "Our tests had no ²H. Where water or a CH₃, NH₃ or NH₄ group turns, a measured coupling is an average, and can be far smaller.", "The remaining notes are on the crystal's structure and ground state.", "In a crystal of molecules, the gap in r²SCAN+rVV10 was typically 35 to 45% narrower than by G₀W₀ in our tests."], "caution": "Some of these results are doubtful; see the notes after them.", "structure": {"cell": {"a": 10.76, "b": 7.787, "c": 11.031, "beta": 114.14}, "sites": [["C", "4e", 0.0139, 0.2298, 0.0778], ["C", "4e", 0.2634, 0.5346, 0.8114], ["C", "4e", 0.2866, 0.1335, 0.3563], ["C", "4e", 0.2995, 0.6697, 0.9016], ["C", "4e", 0.3467, 0.169, 0.4922], ["C", "4e", 0.3588, 0.6301, 0.0355], ["C", "4e", 0.3837, 0.0359, 0.5837], ["H", "4e", 0.0009, 0.1058, 0.117], ["H", "4e", 0.0644, 0.2199, 0.0104], ["H", "4e", 0.0837, 0.7054, 0.9719], ["H", "4e", 0.219, 0.5601, 0.7057], ["H", "4e", 0.2827, 0.6983, 0.3679], ["H", "4e", 0.43, 0.0607, 0.6893], ["O", "4e", 0.0606, 0.146, 0.8126], ["O", "4e", 0.1364, 0.524, 0.1652], ["O", "4e", 0.2597, 0.2322, 0.7663], ["S", "4e", 0.112, 0.1386, 0.7115], ["Cl", "4e", 0.3789, 0.1217, 0.0463], ["F", "4e", 0.395, 0.7409, 0.625]], "relaxed_in": "r²SCAN+rVV10", "starting_structure": "a measured one from the Crystallography Open Database"}, "values": {"sites": {"C1": {"Vzz_1e21_V_per_m2": 2.59, "asymmetry": 0.09}, "C2": {"Vzz_1e21_V_per_m2": 2.61, "asymmetry": 0.17}, "C3": {"Vzz_1e21_V_per_m2": 3.43, "asymmetry": 0.72}, "C4": {"Vzz_1e21_V_per_m2": 2.25, "asymmetry": 0.22}, "C5": {"Vzz_1e21_V_per_m2": -3.02, "asymmetry": 0.77}, "C6": {"Vzz_1e21_V_per_m2": -4.29, "asymmetry": 0.88}, "C7": {"Vzz_1e21_V_per_m2": 2.0, "asymmetry": 0.3}, "H1": {"Vzz_1e21_V_per_m2": 2.67, "asymmetry": 0.04, "isotope": "2H", "quadrupole_coupling_size_MHz": 0.184, "highest_NQR_line_MHz": 0.14}, "H2": {"Vzz_1e21_V_per_m2": 2.7, "asymmetry": 0.05, "isotope": "2H", "quadrupole_coupling_size_MHz": 0.187, "highest_NQR_line_MHz": 0.142}, "H3": {"Vzz_1e21_V_per_m2": 2.76, "asymmetry": 0.06, "isotope": "2H", "quadrupole_coupling_size_MHz": 0.191, "highest_NQR_line_MHz": 0.146}, "H4": {"Vzz_1e21_V_per_m2": 2.9, "asymmetry": 0.06, "isotope": "2H", "quadrupole_coupling_size_MHz": 0.2, "highest_NQR_line_MHz": 0.153}, "H5": {"Vzz_1e21_V_per_m2": 2.85, "asymmetry": 0.06, "isotope": "2H", "quadrupole_coupling_size_MHz": 0.197, "highest_NQR_line_MHz": 0.151}, "H6": {"Vzz_1e21_V_per_m2": 2.88, "asymmetry": 0.07, "isotope": "2H", "quadrupole_coupling_size_MHz": 0.199, "highest_NQR_line_MHz": 0.153}, "O1": {"Vzz_1e21_V_per_m2": 11.4, "asymmetry": 0.23, "isotope": "17O", "quadrupole_coupling_size_MHz": 7.05, "highest_NQR_line_MHz": 2.09}, "O2": {"Vzz_1e21_V_per_m2": 11.5, "asymmetry": 0.14, "isotope": "17O", "quadrupole_coupling_size_MHz": 7.13, "highest_NQR_line_MHz": 2.13}, "O3": {"Vzz_1e21_V_per_m2": 17.3, "asymmetry": 0.92, "isotope": "17O", "quadrupole_coupling_size_MHz": 10.7, "highest_NQR_line_MHz": 2.86}, "S": {"Vzz_1e21_V_per_m2": 8.76, "asymmetry": 0.18, "isotope": "33S", "quadrupole_coupling_size_MHz": 14.7, "highest_NQR_line_MHz": 7.39}, "Cl": {"Vzz_1e21_V_per_m2": 36.5, "asymmetry": 0.15, "Vzz_axis": "towards a neighbouring C", "isotope": "35Cl", "quadrupole_coupling_size_MHz": 72.0, "highest_NQR_line_MHz": 36.1}, "F": {"Vzz_1e21_V_per_m2": 27.5, "asymmetry": 0.18}}}, "ground_state": {"method": "r²SCAN+rVV10", "program": "dft", "energy_above_hull_meV_per_atom": 292, "magnetic_order": "none"}, "notes_on_the_results": {"notes": ["Among the atoms of Cl, Vzz lies along 2 different directions.", "By Löwdin's projections, Cl's p orbital along the axis of Vzz holds 1.25 electrons, and the two across it 1.93 each on average. These counts move charge from anions to cations, so they compare only between sites with like neighbours, and to about 0.03 electron. In our tests such counts followed large changes of a gradient, but not always those of about 10%.", "Where the asymmetry is near 1, Vzz's sign and axis say little.", "The remaining notes are on the crystal's structure and ground state.", "Its volume ends 7% smaller than in the measured structure from which it began. The calculation leaves out thermal and zero-point expansion."]}, "run_times": {"this_property": ["r²SCAN+rVV10 single point with electric field gradients (76 atoms, 48 k-points): 14 s on 16 vCPUs (AMD EPYC).", "r²SCAN+rVV10 single point (76 atoms, 48 k-points): 1.8 min on 16 vCPUs (Intel Xeon).", "Together these used 32 vCPU-minutes."]}}